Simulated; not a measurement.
{"formula": "KOsTeO6", "space_group": "P312", "property": "orbital make-up of the electronic states", "method": {"name": "r²SCAN, with Löwdin's projections of the states", "program": "our DFT code", "known_error": "In our tests on 61 crystals, our DFT code and VASP agreed within 0.05 eV on a centre and 1 point on a share nine times in ten, but another choice of orbitals often changes a share by 10 to 60% of itself, and typically moves a centre by 0.1 eV, or by 0.3 for an early metal's d and 0.7 for a metal's p."}, "notes": ["Our DFT code projects the states on free atoms' orbitals, made orthogonal by Löwdin's method, and our own script averages over energy, so counts and shares are approximate.", "A shell's centre is the mean energy of the middle 80% of its filled states, over all its element's atoms, and its marks are the means around their 10% and 90% points. Its count includes its share of the bonds, so a formally empty shell has one too.", "What a shell has below the lowest energy that is counted, as in the 2s bands of N, O and F, is left out, so its count can be short.", "Energies are from the valence-band top, and states are counted down to −12 eV, or −17 for K 3p and Te 5s. A shell may have gaps between its marks, so its centre is a mean and needn't be a level. Weight in a distant band can pull a mark far out, and the centre too.", "The shares of the highest filled and the lowest empty state are means over any states that are degenerate with them. Those within 0.3 eV can differ, since a flatter band nearby can outweigh that state.", "The rest of the states lies in shells that aren't named, such as most elements' outer s, or in no orbital, as between the atoms. Most metals' empty p shells aren't projected on, so their neighbours' counts and shares take in part of that weight.", "These states are calculated without spin–orbit coupling, which would split Os 5d and Te 5p.", "The remaining notes are on the crystal's structure and ground state.", "The magnetic orders were compared without spin–orbit coupling, which is strong on Os, and can change which is lowest.", "r²SCAN can choose the wrong magnetic order, or give one to a crystal that really has none."], "caution": "The crystal's structure or ground state is in some doubt; see the notes after the results.", "values": {"filled_shells": {"K 3p": {"electrons_per_atom": 6.0, "centre_eV": -11.77, "lower_mark_eV": -11.8, "upper_mark_eV": -11.7}, "Os 5d": {"electrons_per_atom": 5.2, "centre_eV": -4.27, "lower_mark_eV": -7.2, "upper_mark_eV": -0.2}, "Te 5s": {"electrons_per_atom": 0.8, "centre_eV": -10.29, "lower_mark_eV": -10.9, "upper_mark_eV": -5.0}, "Te 5p": {"electrons_per_atom": 1.3, "centre_eV": -6.48, "lower_mark_eV": -7.4, "upper_mark_eV": -3.4}, "O 2p": {"electrons_per_atom": 4.9, "centre_eV": -3.73, "lower_mark_eV": -6.9, "upper_mark_eV": -1.8}}, "shares_within_0.3_eV_of_the_valence_band_top_percent": {"O 2p": 49, "Os 5d": 46, "Te 5p": 1, "Te 5s": 1, "the rest": 2}, "shares_within_0.3_eV_of_the_conduction_band_bottom_percent": {"Os 5d": 58, "O 2p": 31, "Te 5s": 6, "Te 5p": 1, "the rest": 4}, "shares_of_the_highest_filled_state_percent": {"O 2p": 52, "Os 5d": 45, "Te 5p": 1, "the rest": 2}, "shares_of_the_lowest_empty_state_percent": {"Os 5d": 58, "O 2p": 29, "Te 5s": 8, "Te 5p": 2, "the rest": 4}}, "structure": {"cell": {"a": 5.223, "c": 5.964}, "sites": [["K", "1a", 0, 0, 0], ["Os", "1d", "1/3", "2/3", 0.5], ["Te", "1f", "2/3", "1/3", 0.5], ["O", "6l", -0.0014, 0.3759, 0.6796]], "relaxed_in": "r²SCAN", "starting_structure": "a calculated one from the Alexandria database"}, "ground_state": {"method": "r²SCAN", "program": "our DFT code", "energy_above_hull_meV_per_atom": 3, "magnetic_order": "antiferromagnetic"}, "notes_on_the_results": {"notes": ["The highest energy at which K 3p holds most of the states is −11.66 eV, and the next band begins 0.65 eV above that.", "The remaining notes are on the crystal's structure and ground state.", "A non-collinear magnetic order, of which none was calculated, is likely to be lower.", "Without a U, the gap in r²SCAN of a compound with moments on an open d shell can be several times too narrow."]}, "run_times": {"this_property": ["Our DFT code, r²SCAN single point with density of states (18 atoms, 96 k-points, 768-point k-mesh for the density of states, spin-polarised): 79 s on 16 vCPUs (Intel Xeon)."]}}